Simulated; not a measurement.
{"formula": "Na4Ca2SnP4", "space_group": "Cc", "property": "spin–orbit splittings at the band edges", "method": {"name": "r²SCAN with spin–orbit coupling", "program": "dft", "known_error": "In our tests on 11 semiconductors with no atom heavier than tellurium, r²SCAN's split-off energies were typically 5% under the measured ones (in Carrier and Wei, arXiv:cond-mat/0403409), while its gaps are usually too narrow, and its spin splittings have had only one test against measurement (Sakano et al., arXiv:1205.3005)."}, "notes": ["The bands, and so the gap, were made self-consistent with spin–orbit coupling, with no atom moved.", "The remaining notes are on the crystal's structure and ground state.", "The gap in r²SCAN+rVV10 is typically 20 to 30% too narrow, by our tests."], "values": {"r²SCAN_gap_without_the_coupling_eV": 1.19, "r²SCAN_gap_with_the_coupling_eV": 1.19, "valence_top_at": "Γ", "conduction_bottom_at": "Γ", "valence_spin_splitting_meV": 0, "valence_spin_splitting_coefficient_α_eV_Å": "under 0.05", "conduction_spin_splitting_meV": 0, "conduction_spin_splitting_coefficient_α_eV_Å": "under 0.05"}, "structure": {"cell": {"a": 9.33, "b": 16.184, "c": 7.074, "beta": 92.34}, "sites": [["Na", "4a", 0, 0.0726, 0], ["Na", "4a", 0.0786, 0.4241, 0.5525], ["Na", "4a", 0.0862, 0.231, 0.6968], ["Na", "4a", 0.2945, 0.3556, 0.0249], ["Ca", "4a", 0.2838, 0.0265, 0.6963], ["Ca", "4a", 0.4967, 0.236, 0.7055], ["Sn", "4a", 0.296, 0.1671, 0.3157], ["P", "4a", 0.0058, 0.4107, 0.955], ["P", "4a", 0.0725, 0.0916, 0.4075], ["P", "4a", 0.2843, 0.3114, 0.4295], ["P", "4a", 0.294, 0.1617, 0.96]], "relaxed_in": "r²SCAN+rVV10", "starting_structure": "a calculated one from the Materials Project"}, "ground_state": {"method": "r²SCAN+rVV10", "program": "dft", "energy_above_hull_meV_per_atom": 0, "magnetic_order": "none"}, "notes_on_the_results": {"notes": ["Without the coupling, neither edge is a threefold level that lies clear of the other bands, so no split-off energy is given.", "Spins at the valence edge: the band's two branches lie within 1 meV of each other. Near Γ they have no splitting that is linear in k, or one with a coefficient under 0.05 eV Å. The fit gives about 0.023, which is too small to be resolved here.", "Spins at the conduction edge: the band's two branches lie within 1 meV of each other. Near Γ they have no splitting that is linear in k, or one with a coefficient under 0.05 eV Å. The fit gives about 0.036, which is too small to be resolved here."]}, "run_times": {"this_property": ["r²SCAN single point (22 atoms, 24 k-points): 13 s on 4 vCPUs (AMD EPYC).", "r²SCAN single point (22 atoms, 80 k-points): 24 s on 16 vCPUs (Intel Xeon).", "r²SCAN single point with band energies (22 atoms, 24 k-points, bands at 66 k-points): 32 s on 16 vCPUs (Intel Xeon).", "r²SCAN single point with band energies (22 atoms, 24 k-points, bands at 5 k-points): 14 s on 4 vCPUs (AMD EPYC).", "r²SCAN+SOC single point with band energies (22 atoms, 24 k-points, with a search for the band edges over many further k-points): 3.3 min on 16 vCPUs (Intel Xeon).", "Together these used 70 vCPU-minutes."]}}